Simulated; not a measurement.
{"formula": "AlSb", "space_group": "F-43m", "property": "the optical frequencies, with the atoms that move in each", "method": {"name": "lattice dynamics at Γ, starting from the crystal as relaxed in r²SCANh", "program": "our DFT code", "run_in": "r²SCANh", "as_run": ["Our DFT code calculated the vibrations at Γ by perturbation theory in r²SCANh, for the relaxed crystal."], "in_general": "The harmonic frequencies at the zone centre of the primitive cell are calculated in the ground state's own method and magnetic order, for a metal or an insulator. They leave out the longitudinal shift, anharmonicity and the rest of the zone, so they can't show that a crystal is stable. Against 15 or more crystals' measurements, r²SCAN's and HSE06's highest frequency was typically 2 or 3% off, more if soft. Our DFT code gives the force constants, or VASP the forces on displaced atoms, from which our own scripts take them. The scripts impose the crystal's symmetry and the acoustic sum rule, and find the modes."}, "notes": ["Our DFT code calculated the vibrations at Γ by perturbation theory in r²SCANh, for the relaxed crystal."], "values": {"lowest_optical_vibration_at_Γ_in_cm⁻¹": 318, "highest_vibration_at_Γ_without_the_longitudinal_shift_in_cm⁻¹": 318}, "structure": {"cell": {"a": 6.165}, "sites": [["Al", "4a", 0, 0, 0], ["Sb", "4c", 0.25, 0.25, 0.25]], "relaxed_in": "r²SCANh", "starting_structure": "a measured one from the Crystallography Open Database"}, "notes_on_the_results": {"notes": ["Optical vibrations at Γ in cm⁻¹: 318 (×3). Its kinetic energy is 82% Al and 18% Sb. In a polar crystal these are the transverse frequencies.", "Each element's frequency in cm⁻¹, if one of its atoms moved in every primitive cell, all in step, with the other atoms held, as a root mean square over sites and directions: Al 288 and Sb 136. The root mean square of all the frequencies at Γ, with the three acoustic ones as zero, is 225 cm⁻¹."]}, "run_times": {"this_calculation": ["Our DFT code, r²SCANh DFPT Γ-point phonons with their ground state (2 atoms, 6×6×6 k-mesh): 21 s on 16 vCPUs (Intel Xeon)."]}}